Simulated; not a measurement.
{"material": "amorphous La₂Si₂O₇", "defect": "Ta in place of La", "method": "These results are calculated by density functional theory, in the hybrid HSE06 unless a key names another functional. The film is modelled by 6 periodic cells, with no surface, which were chosen from 8 for a low energy, a wide gap and few dangling bonds. First the learned potential PET-MAD-S 1.6 quenched them from the melt at about 70 K/ps, with springs to keep hot anions from pairing. r²SCAN then aged each by keeping whichever of over 100 local disturbances lowered it, and r²SCAN+rVV10 relaxed it to zero stress. Plain r²SCAN then relaxed its atoms once more. Each site is a random La atom of a cell. The film only relaxes about the defect, and isn't melted or annealed with it, so an impurity that was there during growth may be bonded otherwise. Our plane-wave PAW DFT code relaxed each charge at fixed volume and spin, first in r²SCAN (500 eV) from distorted starts and from the neighbouring charges' structures, and then in HSE06 (450 eV) from the best of those, at Γ. Spin–orbit coupling and zero-point motion are left out. Charged cells have Kumagai and Oba's correction, and vertical levels that of Gake et al., both in our own code, with the film's dielectric constants from perturbation theory in r²SCAN, at Γ in one to three of its cells.", "known_error": "In our tests, mostly on vacancies, H and main-group guests in oxides and nitrides, a site's thermodynamic level in HSE06 moved by 0.05 eV in VASP at the same structures (root mean square), by 0.2 in a cell four times as large, and by 0.2 with 60% more starts, which moved a mean of six sites by 0.1. Most hardly moved, and a few by 1 eV or more. Those starts moved HSE06's vertical levels by 0.4 eV, and formation energies in both HSE06 and r²SCAN by 0.2, apart from two sites in Si₃N₄. Where we compared them, HSE06's gaps of such cells lay from about 1.5 eV under measured ones (SiO₂ and AlN) to about 1 over (Nb₂O₅), so whether a level near an edge is in a real film's gap isn't settled.", "check_against_measurements": "In HSE06, eleven vertical levels in amorphous oxides were 0.9 eV from measured absorption, photoemission and detrapping energies (root mean square), which misses our bar of 0.6, though an absorption also has the attraction that these leave out. The error in a change was 1.2 eV, against 2.1 for predicting none. HSE06's thermodynamic levels in two silicate glasses failed against redox potentials in melts: under 80% of pairs were in order, and changes were worse than predicting none. A melt compensates each charge and these cells don't, and the errors follow the defect's charge, by about 1 eV for each unit.", "definitions": "A level is the Fermi level at which two relaxed charges are equal in energy, whatever barrier lies between them. A vertical level keeps the atoms of its first charge, and has no attraction between electron and hole. Each method's edges are its own highest filled and lowest empty levels of the same cell with nothing added. They can be tail states, and they and the film's own traps can lie on the miscoordinated atoms that a fast quench leaves. U is the level at which a charge gains an electron less that at which it loses one. It is given only at sites where every carrier is on or beside the defect, and the spin on the Ta changes in both steps with no bond between anions made or broken, so its mean needn't be the difference of the mean levels. A carrier counts as spread if under about half of it lies in a sphere of 15 atoms' volume. So small a cell can't hold a shallow, hydrogen-like state. A state with no unpaired electron is spin-restricted. Each method has its own state of each charge, which is the lowest that it found, except that one with a spread carrier has to be 0.7 eV lower to count, and one with a carrier trapped elsewhere 0.5 eV. Charges that weren't tried can be lower, as the film itself can trap further carriers. A bond is any contact within 0.45 Å of the covalent radii's sum that no third atom bridges at over 80°. Formation energies have the Fermi level at the method's own valence edge, and exchange atoms with bcc Ta and double hcp La. They leave out what the glass itself gained, where undoing the defect shows a gain. If the Ta held all the change, its formal valence would be the charge plus 3. An atom's spin or share is that in its Voronoi cell.", "charges_tried": ["+2", "+1", "0", "−1"], "site": "4 of 6", "place_angstrom": [5.72, 9.76, 6.34], "bonds_of_the_La_that_was_there_in_r2scan": "O at 2.19, O at 2.38, O at 2.50, O at 2.56, O at 2.60, O at 2.67, O at 2.85, O at 2.99 Å", "the_host_cells_atoms_by_number_of_bonds_in_r2scan": {"La": {"7": 9, "8": 11}, "O": {"2": 6, "3": 37, "4": 27}, "Si": {"4": 20}}, "structure_before_relaxing_made_from_the_r2scan_host": {"lattice_angstrom": [[11.594, 0.433, 0.045], [0.423, 11.785, 0.27], [0.039, 0.266, 11.547]], "positions_angstrom": {"La1": [11.69, 1.93, 10.13], "La2": [5.4, 6.69, 3.81], "La3": [5.54, 3.78, 9.03], "La4": [1.68, 7.11, 2.46], "La5": [2.42, 5.55, 10.55], "La6": [10.77, 10.12, 4.49], "La7": [8.14, 5.8, 6.64], "La8": [7.86, 1.91, 0.59], "La9": [6.94, 9.87, 1.71], "La10": [2.31, 8.51, 5.87], "La11": [8.22, 9.17, 9.61], "La12": [11.23, 7.42, 8.13], "La13": [4.3, 11.31, -0.35], "La14": [8.88, 5.69, 10.52], "La15": [11.24, 1.86, 6.17], "La16": [9.52, 6.13, 2.95], "La17": [7.69, 0.69, 6.08], "La18": [2.5, 3.75, 3.77], "La19": [3.79, 1.37, 6.9], "O20": [11.83, 5.57, 4.06], "O21": [1.17, 5.06, 8.59], "O22": [5.04, 6.18, 0.65], "O23": [7.42, 1.89, 9.53], "O24": [5.51, 12.78, 9.32], "O25": [6.96, 2.61, 4.5], "O26": [6.04, 2.8, 6.89], "O27": [5.96, 5.86, 8.06], "O28": [0.39, 9.15, 11.38], "O29": [3.55, 8.46, 3.29], "O30": [6.94, 7.68, 5.48], "O31": [5.33, 1.5, 0.43], "O32": [8.02, 8.3, 3.1], "O33": [1.81, 0.94, 11.66], "O34": [9.4, 1.95, 4.73], "O35": [0.67, 3.67, 10.91], "O36": [2.05, 1.39, 5.09], "O37": [5.17, 3.83, 1.8], "O38": [0.91, 8.43, 4.11], "O39": [6.08, 4.99, 5.26], "O40": [8.93, 7.01, 8.53], "O41": [1.37, 4.0, 6.07], "O42": [10.89, 7.77, 1.8], "O43": [10.59, 5.49, 6.58], "O44": [0.71, 11.15, 8.43], "O45": [10.34, 11.55, 6.72], "O46": [8.82, 4.54, 4.57], "O47": [3.11, 2.29, 1.72], "O48": [8.54, 3.02, 2.39], "O49": [0.53, 2.5, 1.81], "O50": [6.31, 8.57, 8.31], "O51": [4.29, 7.69, 7.0], "O52": [1.46, 4.9, 1.29], "O53": [5.73, 9.53, 3.85], "O54": [9.49, 2.04, 7.83], "O55": [4.49, 10.74, 1.95], "O56": [4.0, 3.8, 10.99], "O57": [3.32, 5.77, 3.69], "O58": [3.26, 3.56, 8.01], "O59": [9.45, 9.68, 0.51], "O60": [6.91, 4.52, 11.41], "O61": [11.02, 10.83, 2.35], "O62": [8.01, 4.22, 8.55], "O63": [0.96, 11.17, 5.2], "O64": [8.16, 10.04, 5.28], "O65": [7.0, 11.34, 10.95], "O66": [2.44, 0.51, 9.03], "O67": [9.53, 3.19, 10.31], "O68": [7.12, 7.39, 10.9], "O69": [3.52, 10.73, 4.56], "O70": [10.12, 7.74, 10.82], "O71": [5.87, 11.94, 6.24], "O72": [5.31, 8.88, 0.04], "O73": [7.66, 11.35, 8.43], "O74": [1.63, 0.33, 2.7], "O75": [1.45, 7.59, 9.46], "O76": [4.32, 2.97, 4.97], "O77": [2.56, 7.76, 11.76], "O78": [3.18, 10.48, 7.41], "O79": [0.26, 9.03, 6.87], "O80": [9.88, 0.77, 11.46], "O81": [1.09, 6.57, 6.18], "O82": [2.54, 9.91, 10.04], "O83": [10.27, 9.83, 8.85], "O84": [8.49, 11.58, 1.96], "O85": [7.05, 5.7, 2.22], "O86": [4.61, 7.21, 9.77], "O87": [10.37, 4.9, 1.03], "O88": [0.79, 2.45, 7.99], "O89": [9.53, 7.72, 5.08], "Si90": [0.27, 3.86, 0.87], "Si91": [10.62, 8.49, 0.39], "Si92": [7.01, 12.23, 9.6], "Si93": [9.93, 11.14, 1.26], "Si94": [1.67, 3.8, 7.73], "Si95": [8.14, 8.49, 4.73], "Si96": [11.13, 10.62, 7.77], "Si97": [1.75, 8.6, 10.66], "Si98": [2.35, 10.9, 8.71], "Si99": [4.25, 9.9, 3.3], "Si100": [8.48, 3.08, 3.99], "Si101": [5.8, 3.42, 5.39], "Si102": [5.27, 7.3, 8.23], "Si103": [6.13, 5.0, 1.11], "Si104": [5.52, 7.63, 11.11], "Si105": [1.83, 0.02, 4.26], "Si106": [8.7, 2.83, 8.96], "Si107": [11.91, 5.7, 5.68], "Si108": [1.73, 1.4, 1.53], "Si109": [4.41, 2.76, 0.8], "Ta110": [5.72, 9.76, 6.34]}}, "gap_in_hse06_ev": 5.71, "gap_in_r2scan_ev": 4.49, "levels": [{"charges": "+2/+1", "above_valence_edge_in_hse06_ev": 3.33, "below_conduction_edge_in_hse06_ev": 2.38, "above_valence_edge_in_r2scan_ev": 2.54}, {"charges": "+1/0", "above_valence_edge_in_hse06_ev": 4.32, "below_conduction_edge_in_hse06_ev": 1.39, "above_valence_edge_in_r2scan_ev": 3.46}, {"charges": "0/−1", "above_valence_edge_in_hse06_ev": 4.82, "below_conduction_edge_in_hse06_ev": 0.89, "above_valence_edge_in_r2scan_ev": 3.85}], "vertical_levels": [{"from_charge": "+2", "to_charge": "+1", "above_valence_edge_in_hse06_ev": 4.85, "below_conduction_edge_in_hse06_ev": 0.86}, {"from_charge": "+1", "to_charge": "+2", "above_valence_edge_in_hse06_ev": 1.79, "below_conduction_edge_in_hse06_ev": 3.93}, {"from_charge": "+1", "to_charge": "0", "above_valence_edge_in_hse06_ev": 5.59, "below_conduction_edge_in_hse06_ev": 0.12}, {"from_charge": "0", "to_charge": "+1", "above_valence_edge_in_hse06_ev": 2.98, "below_conduction_edge_in_hse06_ev": 2.74}, {"from_charge": "0", "to_charge": "−1", "above_valence_edge_in_hse06_ev": 6.09, "below_conduction_edge_in_hse06_ev": -0.37, "notes_on_hse06": ["Here it lies within the conduction band."]}, {"from_charge": "−1", "to_charge": "0", "above_valence_edge_in_hse06_ev": 2.79, "below_conduction_edge_in_hse06_ev": 2.92}], "u_by_charge_in_hse06_ev": {"+1": 0.99, "0": 0.5}, "states_in_hse06": [{"charge": "+2", "unpaired_electrons": 0, "lowest_of_the_charges_tried_at_fermi_levels": "below 3.33 eV", "formation_energy_in_r2scan_ev": -1.91, "correction_included_in_hse06_ev": 0.42, "bonds_of_the_added_Ta": "O at 1.81, O at 1.94, O at 1.98, O at 2.02, O at 2.08, O at 2.23 Å", "unpaired_electrons_tried_in_either_method": [0], "starts": {"HSE06": 1, "r²SCAN": 8}, "largest_force_ev_per_angstrom": 0.012, "relaxed_positions_of_atoms_that_moved_over_0.15_angstrom": {"La2": [5.38, 6.34, 3.87], "La3": [5.49, 3.83, 8.78], "La4": [1.77, 7.01, 2.54], "La6": [10.91, 10.02, 4.38], "La7": [8.28, 5.74, 6.67], "La11": [8.4, 9.27, 9.73], "La12": [11.38, 7.35, 8.06], "La16": [9.58, 5.99, 2.88], "La17": [7.8, 0.68, 6.24], "La18": [2.53, 3.49, 3.83], "La19": [3.8, 1.0, 7.01], "O21": [1.52, 5.06, 8.49], "O22": [4.99, 6.18, 0.22], "O23": [7.3, 1.97, 9.61], "O24": [5.5, 12.54, 9.39], "O25": [6.98, 2.46, 4.5], "O26": [6.0, 2.39, 6.86], "O27": [5.94, 6.03, 8.0], "O29": [3.8, 8.27, 3.39], "O30": [7.03, 7.53, 5.38], "O34": [9.42, 2.03, 4.86], "O36": [2.05, 1.24, 5.35], "O37": [5.13, 3.93, 1.6], "O38": [1.18, 8.57, 4.06], "O39": [5.95, 4.72, 5.46], "O40": [9.15, 6.91, 8.53], "O42": [10.9, 7.85, 2.02], "O47": [3.03, 2.52, 1.47], "O49": [0.45, 2.52, 1.68], "O50": [6.73, 8.68, 7.95], "O51": [4.76, 8.14, 6.71], "O52": [1.36, 4.98, 1.2], "O53": [5.66, 9.64, 4.32], "O55": [4.64, 10.61, 2.13], "O56": [4.09, 3.8, 10.76], "O57": [3.32, 5.53, 3.66], "O58": [3.33, 3.26, 7.78], "O59": [9.45, 9.77, 0.64], "O61": [11.05, 10.97, 2.37], "O62": [7.91, 4.18, 8.44], "O63": [0.76, 11.33, 4.98], "O64": [8.09, 9.78, 5.47], "O65": [7.09, 11.35, 11.07], "O68": [7.12, 7.49, 10.68], "O69": [3.3, 10.63, 4.52], "O70": [9.96, 7.79, 11.08], "O71": [5.97, 11.21, 6.56], "O73": [7.88, 11.45, 8.6], "O74": [1.87, 0.75, 2.84], "O75": [1.4, 7.53, 9.6], "O76": [4.35, 2.6, 4.88], "O78": [2.98, 10.42, 7.47], "O81": [1.17, 6.54, 6.05], "O83": [10.38, 9.65, 8.79], "O85": [6.89, 5.85, 2.06], "O86": [4.71, 7.76, 9.5], "O89": [9.65, 7.62, 4.99], "Si91": [10.58, 8.53, 0.6], "Si94": [1.77, 3.71, 7.67], "Si95": [8.27, 8.32, 4.66], "Si98": [2.23, 10.86, 8.8], "Si99": [4.26, 9.81, 3.46], "Si101": [5.77, 3.13, 5.4], "Si102": [5.52, 7.55, 8.09], "Si103": [6.07, 5.1, 0.9], "Si104": [5.55, 7.79, 10.95], "Si109": [4.41, 2.82, 0.62], "Ta110": [6.26, 9.47, 6.16]}}, {"charge": "+1", "unpaired_electrons": 1, "carriers": "on or beside the defect", "lowest_of_the_charges_tried_at_fermi_levels": "above 3.33 eV and below 4.32 eV", "formation_energy_in_r2scan_ev": 0.63, "correction_included_in_hse06_ev": 0.08, "bonds_of_the_added_Ta": "O at 1.83, O at 2.10, O at 2.10, O at 2.12, O at 2.15, O at 2.19 Å", "atoms_with_most_spin": [{"atom": "Ta110", "spin": 0.71}], "unpaired_electrons_tried_in_either_method": [1], "starts": {"HSE06": 2, "r²SCAN": 11}, "largest_force_ev_per_angstrom": 0.013, "relaxed_positions_of_atoms_that_moved_over_0.15_angstrom": {"La2": [5.38, 6.33, 3.86], "La3": [5.54, 3.74, 8.78], "La6": [10.89, 10.0, 4.42], "La8": [7.85, 2.05, 0.67], "La10": [2.47, 8.58, 5.89], "La11": [8.33, 9.27, 9.68], "La12": [11.4, 7.36, 8.06], "La17": [7.69, 0.49, 6.09], "La18": [2.51, 3.49, 3.81], "La19": [3.8, 1.0, 6.97], "O21": [1.58, 5.09, 8.47], "O22": [5.0, 6.18, 0.34], "O25": [6.96, 2.47, 4.42], "O26": [6.03, 2.34, 6.8], "O29": [3.83, 8.3, 3.49], "O30": [6.95, 7.6, 5.35], "O34": [9.36, 2.04, 4.96], "O35": [0.62, 3.81, 10.77], "O36": [2.03, 1.27, 5.31], "O37": [5.15, 3.88, 1.61], "O38": [1.17, 8.58, 4.04], "O39": [5.95, 4.71, 5.46], "O40": [9.15, 6.92, 8.53], "O42": [10.89, 7.87, 2.02], "O46": [8.67, 4.6, 4.6], "O47": [3.02, 2.48, 1.47], "O48": [8.69, 3.07, 2.49], "O49": [0.44, 2.55, 1.62], "O50": [6.64, 8.64, 8.0], "O51": [4.66, 7.98, 6.8], "O52": [1.38, 4.99, 1.18], "O53": [5.8, 9.81, 4.09], "O54": [9.67, 1.95, 8.13], "O55": [4.5, 10.59, 2.03], "O56": [4.1, 3.79, 10.76], "O57": [3.32, 5.53, 3.63], "O58": [3.39, 3.28, 7.75], "O59": [9.44, 9.8, 0.66], "O61": [10.98, 11.0, 2.44], "O62": [8.0, 4.11, 8.37], "O63": [0.77, 11.3, 5.03], "O64": [8.07, 9.88, 5.31], "O67": [9.45, 3.32, 10.37], "O68": [7.11, 7.47, 10.71], "O69": [3.32, 10.68, 4.49], "O70": [9.92, 7.83, 11.08], "O71": [5.9, 11.19, 6.54], "O73": [7.88, 11.49, 8.54], "O74": [1.77, 0.75, 2.81], "O75": [1.37, 7.53, 9.63], "O76": [4.34, 2.61, 4.85], "O78": [2.98, 10.42, 7.46], "O80": [9.81, 0.9, 11.52], "O81": [1.17, 6.58, 6.04], "O83": [10.36, 9.66, 8.8], "O84": [8.44, 11.72, 2.03], "O85": [6.93, 5.76, 2.09], "O86": [4.67, 7.61, 9.57], "Si90": [0.22, 3.95, 0.74], "Si91": [10.56, 8.56, 0.6], "Si93": [9.89, 11.29, 1.34], "Si94": [1.83, 3.74, 7.64], "Si95": [8.19, 8.39, 4.6], "Si97": [1.67, 8.6, 10.79], "Si99": [4.3, 9.85, 3.44], "Si101": [5.77, 3.12, 5.37], "Si102": [5.49, 7.47, 8.14], "Si103": [6.08, 5.06, 0.93], "Si104": [5.54, 7.75, 10.99], "Si108": [1.69, 1.51, 1.42], "Si109": [4.41, 2.79, 0.62], "Ta110": [6.08, 9.41, 6.13]}}, {"charge": "0", "unpaired_electrons": 0, "carriers": "on or beside the defect", "lowest_of_the_charges_tried_at_fermi_levels": "above 4.32 eV and below 4.82 eV", "formation_energy_in_r2scan_ev": 4.1, "bonds_of_the_added_Ta": "O at 1.87, O at 2.06, O at 2.08, O at 2.16, O at 2.18 Å", "other_minima": [{"uncorrected_energy_over_this_in_hse06_ev": 0.2, "unpaired_electrons": 2}, {"uncorrected_energy_over_this_in_hse06_ev": 0.24, "unpaired_electrons": 0}], "unpaired_electrons_tried_in_either_method": [0, 2], "starts": {"HSE06": 3, "r²SCAN": 16}, "largest_force_ev_per_angstrom": 0.009, "relaxed_positions_of_atoms_that_moved_over_0.15_angstrom": {"La1": [11.62, 2.08, 10.14], "La2": [5.4, 6.39, 3.8], "La3": [5.58, 3.69, 8.8], "La6": [10.9, 10.02, 4.43], "La8": [7.89, 2.08, 0.69], "La10": [2.52, 8.6, 5.89], "La12": [11.39, 7.38, 8.06], "La15": [11.18, 1.81, 6.34], "La16": [9.49, 5.97, 2.91], "La17": [7.6, 0.29, 5.96], "La18": [2.52, 3.52, 3.82], "La19": [3.8, 1.01, 6.98], "O21": [1.62, 5.14, 8.44], "O25": [6.93, 2.46, 4.37], "O26": [6.04, 2.36, 6.78], "O27": [6.08, 5.92, 8.15], "O28": [0.3, 9.12, 11.56], "O29": [3.87, 8.33, 3.41], "O30": [6.84, 7.79, 5.42], "O32": [7.74, 8.13, 2.99], "O34": [9.3, 1.96, 5.01], "O35": [0.56, 3.95, 10.65], "O36": [2.01, 1.29, 5.35], "O37": [5.17, 3.81, 1.63], "O38": [1.18, 8.55, 4.03], "O39": [5.97, 4.74, 5.42], "O40": [9.1, 6.98, 8.5], "O42": [10.81, 7.85, 2.03], "O46": [8.7, 4.53, 4.65], "O47": [2.98, 2.52, 1.45], "O48": [8.76, 3.02, 2.53], "O49": [0.35, 2.51, 1.39], "O50": [6.41, 8.66, 8.15], "O51": [4.51, 7.76, 6.97], "O52": [1.35, 4.98, 1.16], "O53": [5.78, 9.9, 4.19], "O54": [9.81, 1.96, 8.29], "O55": [4.57, 10.64, 2.06], "O56": [4.09, 3.82, 10.77], "O57": [3.35, 5.55, 3.6], "O58": [3.42, 3.31, 7.76], "O59": [9.41, 9.79, 0.68], "O61": [10.98, 11.02, 2.43], "O62": [8.07, 4.08, 8.36], "O63": [0.71, 11.38, 5.02], "O64": [8.4, 10.0, 4.87], "O67": [9.42, 3.34, 10.45], "O69": [3.22, 10.73, 4.39], "O70": [9.9, 7.84, 11.06], "O71": [5.79, 11.18, 6.55], "O73": [7.86, 11.49, 8.5], "O74": [1.67, 0.92, 2.86], "O75": [1.33, 7.55, 9.64], "O76": [4.34, 2.65, 4.86], "O78": [2.98, 10.41, 7.5], "O81": [1.11, 6.6, 6.03], "O82": [2.4, 9.91, 10.16], "O83": [10.35, 9.66, 8.83], "O84": [8.43, 11.74, 1.99], "O86": [4.62, 7.39, 9.73], "O87": [10.28, 5.0, 0.91], "O89": [9.37, 7.51, 4.93], "Si90": [0.17, 3.99, 0.65], "Si91": [10.51, 8.54, 0.61], "Si93": [9.88, 11.29, 1.33], "Si94": [1.86, 3.77, 7.64], "Si95": [8.11, 8.44, 4.54], "Si97": [1.64, 8.6, 10.82], "Si98": [2.22, 10.86, 8.82], "Si99": [4.3, 9.89, 3.47], "Si101": [5.78, 3.15, 5.35], "Si102": [5.41, 7.37, 8.27], "Si105": [1.69, 0.13, 4.26], "Si108": [1.66, 1.54, 1.39], "Si109": [4.38, 2.78, 0.61], "Ta110": [5.75, 9.35, 6.19]}}, {"charge": "−1", "unpaired_electrons": 1, "carriers": "on or beside the defect", "lowest_of_the_charges_tried_at_fermi_levels": "above 4.82 eV", "formation_energy_in_r2scan_ev": 7.94, "correction_included_in_hse06_ev": 0.15, "bonds_of_the_added_Ta": "O at 1.86, O at 1.94, O at 2.13, O at 2.14, O at 2.47, Si at 2.51 Å", "atoms_with_most_spin": [{"atom": "Ta110", "spin": 0.65}], "other_minima": [{"uncorrected_energy_over_this_in_hse06_ev": 0.09, "unpaired_electrons": 1}, {"uncorrected_energy_over_this_in_hse06_ev": 0.53, "unpaired_electrons": 3, "carriers": "some trapped elsewhere in the film"}], "unpaired_electrons_tried_in_either_method": [1, 3], "starts": {"HSE06": 3, "r²SCAN": 22}, "largest_force_ev_per_angstrom": 0.006, "relaxed_positions_of_atoms_that_moved_over_0.15_angstrom": {"La3": [5.52, 3.7, 8.81], "La5": [2.51, 5.7, 10.4], "La6": [10.94, 9.94, 4.49], "La8": [7.89, 2.06, 0.65], "La10": [2.52, 8.35, 6.07], "La11": [8.13, 9.16, 9.4], "La17": [7.66, 0.44, 5.96], "La19": [3.86, 0.98, 6.87], "O20": [11.74, 5.41, 4.05], "O21": [1.37, 5.05, 8.46], "O22": [5.22, 6.34, 0.87], "O25": [6.94, 2.52, 4.37], "O26": [6.01, 2.46, 6.75], "O28": [0.34, 9.19, 11.56], "O29": [3.84, 8.44, 2.98], "O30": [4.85, 7.99, 5.6], "O34": [9.34, 1.99, 4.94], "O35": [0.63, 3.78, 10.77], "O36": [2.07, 1.25, 5.26], "O38": [1.22, 8.48, 4.12], "O39": [6.01, 4.84, 5.34], "O42": [10.85, 7.88, 1.97], "O47": [3.11, 2.48, 1.54], "O48": [8.74, 3.02, 2.49], "O49": [0.54, 2.64, 1.67], "O50": [5.97, 8.56, 7.96], "O51": [3.55, 7.12, 7.8], "O52": [1.45, 5.06, 1.11], "O53": [5.8, 9.86, 3.93], "O54": [9.73, 1.99, 8.16], "O56": [4.11, 3.94, 10.84], "O58": [3.34, 3.32, 7.8], "O59": [9.44, 9.81, 0.67], "O60": [7.01, 4.66, 11.42], "O61": [10.96, 10.98, 2.5], "O62": [8.01, 4.13, 8.39], "O63": [0.76, 11.31, 5.0], "O64": [8.29, 10.06, 5.1], "O67": [9.45, 3.34, 10.4], "O68": [7.21, 7.57, 10.96], "O69": [3.32, 10.65, 4.42], "O70": [9.98, 7.85, 10.99], "O71": [5.93, 11.2, 6.39], "O73": [7.84, 11.47, 8.47], "O74": [1.73, 0.69, 2.76], "O75": [1.18, 7.58, 9.62], "O76": [4.32, 2.77, 4.82], "O78": [2.97, 10.4, 7.39], "O80": [9.88, 0.9, 11.56], "O81": [0.93, 6.54, 6.07], "O84": [8.43, 11.74, 1.98], "O85": [7.18, 5.58, 2.31], "O86": [4.77, 7.2, 9.97], "O89": [9.39, 7.57, 5.06], "Si90": [0.28, 4.0, 0.73], "Si91": [10.54, 8.57, 0.55], "Si93": [9.9, 11.28, 1.37], "Si94": [1.77, 3.72, 7.65], "Si101": [5.77, 3.25, 5.3], "Si102": [5.05, 7.22, 8.32], "Si104": [5.62, 7.73, 11.26], "Si108": [1.75, 1.55, 1.42], "Si109": [4.45, 2.87, 0.65], "Ta110": [6.11, 9.32, 5.98]}}]}